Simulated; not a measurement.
{"formula": "PdPt4B", "space_group": "C2/c", "property": "plasma frequency and Fermi velocity", "method": {"name": "r²SCAN", "program": "The DFT code and BoltzTraP2 26.3.1", "known_error": "In our tests on 28 metals, its plasma frequencies missed the measured ones by 13% in the median and were mostly too high, most of all in the magnets Fe and FeSn, at 1.7 and 2.6 times the measured."}, "notes": ["BoltzTraP2 interpolated the bands from 15601 irreducible k-points. The sums over the Fermi surface are at 300 K, without spin–orbit coupling. The plasma frequency is Drude's, unscreened. All electrons are taken to have one mean free path λ, which isn't calculated. Correlations that make electrons heavier are left out."], "values": {"plasma_frequency_eV": 4.68, "rms_fermi_velocity_1e5_m_per_s": 4.21, "resistivity_times_mean_free_path_1e-16_ohm_m2": 10.5, "lowest_plasma_frequency_eV": 4.27, "highest_plasma_frequency_eV": 4.97, "resistivity_times_mean_free_path_along_best_axis_1e-16_ohm_m2": 9.43, "resistivity_times_mean_free_path_along_worst_axis_1e-16_ohm_m2": 11.9}, "structure": {"cell": {"a": 5.984, "b": 9.179, "c": 6.302, "beta": 92.82}, "sites": [["Pd", "4e", 0, 0.1232, 0.25], ["Pt", "8f", 0.1025, 0.3662, 0.9509], ["Pt", "8f", 0.192, 0.1392, 0.6492], ["B", "4e", 0, 0.4542, 0.25]], "relaxed_in": "r²SCAN", "starting_structure": "a calculated one from the Alexandria database"}, "ground_state": {"method": "r²SCAN", "program": "dft", "energy_above_hull_meV_per_atom": 22, "magnetic_order": "none"}, "notes_on_the_results": {"notes": ["The plasma frequency is 4.97 eV at 2° from the normal to the ab plane, 4.76 at 2° from a and 4.27 along b, with a root mean square of 4.68. On their own k-mesh, these sums have 0.68 states per eV and atom at the Fermi level.", "The resistivity times λ is 9.43 × 10⁻¹⁶ Ω m² at 3° from the normal to the ab plane, 10.5 at 3° from a and 11.9 along b, with a harmonic mean of 10.5."]}, "run_times": {"this_property": ["r²SCAN single point with band energies, 35 runs (12 atoms, 294 k-points): from 14 s (bands at 130 k-points) to 64 s (bands at 975 k-points) on 16 vCPUs, summing to 17 min.", "BoltzTraP2, band interpolation and Boltzmann transport, 4 runs (12 atoms, 8 bands): from 6 s (130 irreducible k-points) to 40 s (2,531 irreducible k-points) on 4 vCPUs (AMD EPYC), summing to 67 s.", "BoltzTraP2, band interpolation and Boltzmann transport, 2 runs (12 atoms, 8 bands): 2.6 min (7,456 irreducible k-points) and 18 min (15,601 irreducible k-points) on 32 vCPUs.", "Together these used 16 vCPU-hours."]}}